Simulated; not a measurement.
{"formula": "BaYZn3GaO7", "space_group": "P6_3mc", "property": "vacancy", "of": {"defect": "Y vacancy", "charge": 0}, "method": {"name": "r²SCAN supercell, relaxed in a fixed cell", "program": "dft", "known_error": "In 25 pure metals the vacancy's energy was 0.3 eV from the measured one on average and up to 1.1 eV off, and five vacancies other than O's in compounds with a gap were 0.2 to 1.1 eV too low; no alloy or metallic compound was checked, and of magnetic compounds only two oxides, whose O vacancies were 0.3 and 0.9 eV too high."}, "notes": ["Only the neutral defect was calculated, though in a crystal with a gap a charged one may cost less.", "The remaining notes are on the crystal's structure and ground state.", "The gap in r²SCAN is typically 20 to 30% too narrow, by our tests."], "structure": {"cell": {"a": 6.336, "c": 10.304}, "sites": [["Ba", "2b", "1/3", "2/3", 0], ["Y", "2b", "1/3", "2/3", 0.3488], ["Zn", "6c", 0.1708, 0.8292, 0.6643], ["Ga", "2a", 0, 0, 0.4137], ["O", "2a", 0, 0, 0.2326], ["O", "6c", 0.1588, 0.8412, 0.4719], ["O", "6c", 0.4929, 0.5071, 0.2144]], "relaxed_in": "r²SCAN", "starting_structure": "a calculated one from the Materials Project"}, "values": {"formation_energy_with_its_atom_put_in_its_element_eV": null, "element_as": null, "change_of_net_moment_muB": null}, "ground_state": {"method": "r²SCAN", "program": "dft", "energy_above_hull_meV_per_atom": 0, "magnetic_order": "none"}, "notes_on_the_results": {"notes": ["Its energy isn't settled. Of the 43 atoms over 5.0 Å away, it moves 2 by more than the 0.5 Å that is allowed. The largest such move is O's 0.69 Å, so the supercell may be too small for it, or the crystal unstable. The crystal itself has a lower form, into which the defect lets it relax. With the atom put back, the supercell of 78 atoms relaxes to 5 meV per atom under the crystal, or 0.36 eV in all. There O has moved furthest, by 0.55 Å, and to within 0.1 Å the space group is P31m. In a supercell of 78 atoms that repeats every 10.3 Å, the calculation gave 14.18 eV for the vacancy, against hcp Y (space group P6_3/mmc, ferromagnetic in r²SCAN, unlike the real metal; the moments lower that metal by about 40 meV per Y atom). The vacancy is set against the supercell relaxed without it, which lies 0.36 eV under the undistorted crystal. The cell's net moment changed by 1.00 μB. A lone vacancy's energy in this crystal may be very different, so nothing here counts as a value. A learned potential (PET-OMat) finds the crystal itself ready to distort, as DFT does, so DFT started from the undistorted crystal. There was no general search for other minima, and one may be lower. Five further starting structures for DFT had a new bond between two of the vacancy's anions, or one anion moved into the empty site. One of the first kind gave the lowest form. Its lead over the other forms may include the crystal's own gain."]}, "run_times": {"this_property": ["The learned potential PET-OMat, relaxations of a supercell with a vacancy (77 atoms, 1 defect position): 89 s on 16 vCPUs (AMD EPYC).", "r²SCAN relaxation in a fixed cell, 13 runs (2×2×2 k-mesh): from 22 s (77 atoms, 8 steps) to 6.0 min (77 atoms, spin-polarised, 15 steps) on 16 vCPUs (Intel Xeon), summing to 28 min.", "r²SCAN single point, 19 runs: from 28 s (77 atoms, 2×2×2 k-mesh, spin-polarised) to 6.9 min (77 atoms, 3×3×3 k-mesh, spin-polarised) on 16 vCPUs (Intel Xeon), summing to 26 min.", "r²SCAN single point, 2 runs (26 atoms): 12 s (24 k-points) and 22 s (81 k-points) on 4 vCPUs (Intel Xeon).", "Together these used 15 vCPU-hours.", "Its runs, timed or not, include those on the perfect crystal, but not any shared ones behind its element's energy."]}}